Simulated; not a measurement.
{"formula": "Dy3Ru2Ge3", "space_group": "Cmcm", "property": "electric field gradients and quadrupole couplings", "method": {"name": "r²SCAN", "program": "our DFT code", "known_error": "In our tests on 74 crystals, 83 quadrupole couplings of various elements lay typically 10% from the measured ones, and within 25% four times in five, though small ones can be far off."}, "notes": ["The gradients are for atoms at rest. Vzz is the tensor's principal value of largest size. A coupling is the size of eQVzz/h, for the isotope's tabulated quadrupole moment Q (Stone, IAEA, INDC(NDS)-0833, 2021). A site's number counts its element's sites in the structure's order.", "In our tests on five metals of lanthanides with 4f in the core, each relaxed in both codes, our DFT code's and VASP's gradients at atoms other than the lanthanide and Pt differed by up to a quarter, and small ones and their asymmetries by more.", "Any hyperfine field from the 4f moments of Dy is left out.", "The remaining notes are on the crystal's structure and ground state.", "Dy is calculated as trivalent, with its 4f electrons held in the core, so their moment and levels are left out. Its PAW file is pslibrary's, regenerated with an added f projector that was set by agreement with VASP."], "caution": "Some of these results are doubtful; see the notes after them.", "values": {"sites": {"Dy1": {"Vzz_1e21_V_per_m2": null}, "Dy2": {"Vzz_1e21_V_per_m2": null}, "Ru": {"Vzz_1e21_V_per_m2": -5.82, "asymmetry": 0.51, "isotope": "101Ru", "quadrupole_coupling_size_MHz": 64.8, "highest_NQR_line_MHz": 18.6}, "Ge1": {"Vzz_1e21_V_per_m2": -3.82, "asymmetry": 0.49, "Vzz_axis": "along a", "isotope": "73Ge", "quadrupole_coupling_size_MHz": 18.1, "highest_NQR_line_MHz": 2.96}, "Ge2": {"Vzz_1e21_V_per_m2": -7.91, "asymmetry": 0.97, "isotope": "73Ge", "quadrupole_coupling_size_MHz": 37.5, "highest_NQR_line_MHz": 5.74}}}, "structure": {"cell": {"a": 4.238, "b": 10.812, "c": 13.902}, "sites": [["Dy", "4c", 0, 0.1463, 0.25], ["Dy", "8f", 0, 0.4208, 0.1126], ["Ru", "8f", 0, 0.2864, 0.5819], ["Ge", "4c", 0, 0.8349, 0.25], ["Ge", "8f", 0, 0.1171, 0.0405]], "relaxed_in": "r²SCAN", "starting_structure": "a calculated one from the Materials Project"}, "ground_state": {"method": "r²SCAN", "program": "our DFT code", "energy_above_hull_meV_per_atom": 15, "magnetic_order_without_4f_moments": "none"}, "notes_on_the_results": {"notes": ["In 10²¹ V/m², Vzz comes out as +12.9 (asymmetry 0.92) at Dy1 and −7.96 (asymmetry 0.47) at Dy2. That isn't given as a value, since the 4f electrons are frozen as a round shell, which leaves out their own gradient.", "By Löwdin's projections, Ge1's p orbital along the axis of Vzz holds 1.10 electrons, and the two across it 1.06 each on average; Ge2's p orbital along the axis of Vzz holds 1.04 electrons, and the two across it 0.95 each on average. These counts move charge from anions to cations, so they compare only between sites with like neighbours, and to about 0.03 electron. In our tests an imbalance of under 0.2 electron followed the gradient poorly.", "At Ru, a coarser mesh of k-points may change the gradient by up to a quarter, or by 0.04 × 10²¹ V/m² where it is small.", "Where the asymmetry is near 1, Vzz's sign and axis say little."]}, "run_times": {"this_property": ["Our DFT code, r²SCAN single point with electric field gradients, 2 runs (16 atoms): 18 s (288 k-points) and 31 s (648 k-points) on 16 vCPUs (AMD EPYC).", "Our DFT code, r²SCAN single point (16 atoms, 288 k-points): 25 s on 16 vCPUs (AMD EPYC).", "Together these used 20 vCPU-minutes."]}}